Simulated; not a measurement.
{"formula": "In", "space_group": "Fm-3m", "property": "the elastic constants, and the bulk, shear and Young's moduli", "method": {"name": "small strains, starting from the crystal as relaxed in BEEF-vdW", "program": "VASP 6.6.1", "run_in": "BEEF-vdW", "as_run": ["VASP strained the relaxed crystal, in BEEF-vdW."], "by_quantity": ["elastic constant C₁₁, elastic constant C₁₂, elastic constant C₁₃, elastic constant C₃₃, elastic constant C₄₄, elastic constant C₆₆: BEEF-vdW; in the listed cell's axes, as a mean over any domains of the calculated Fm-3m structure"], "in_general": "The cell is strained slightly along each independent direction, its atoms are relaxed, and the elastic constants are read from the stresses, in the ground state's own method and magnetic order. The moduli are Hill's means for a dense polycrystal at 0 K. They say how a perfect crystal gives at first, and nothing of when it yields or breaks. Our DFT code, VASP or ABINIT gives the forces and stresses, and our own scripts fit the constants to them. Outside our DFT code they also relax the atoms, and they correct VASP's stress for its cutoff."}, "notes": ["VASP strained the relaxed crystal, in BEEF-vdW."], "caution": "Some of these results are doubtful; see the notes after them.", "structure": {"cell": {"a": 4.863}, "sites": [["In", "4a", 0, 0, 0]], "relaxed_in": "BEEF-vdW", "starting_structure": "a measured one from the Crystallography Open Database"}, "values": {"bulk_modulus_in_GPa": 30, "shear_modulus_in_GPa": 3, "Young's_modulus_in_GPa": 9}, "notes_on_the_results": {"notes": ["Elastic constants in GPa (atoms relaxed under strains of about 2%): C₁₁ = 31.0, C₁₂ = 29.2, C₄₄ = 6.2.", "A polycrystal, by Hill's mean: bulk modulus 29.8 GPa, shear modulus 3.0 GPa, Young's modulus 8.6 GPa, Poisson's ratio 0.45. The crystal is so anisotropic that the mean is only a rough guide, since Reuss's and Voigt's bounds put the shear modulus between 1.9 and 4.1 GPa."]}, "run_times": {"this_calculation": ["The learned potential PET-OMat, finite-difference Hessian to precondition DFT's relaxation, 4 runs (1 atom): 1 s each on 4 vCPUs (AMD EPYC), summing to 4 s.", "VASP, BEEF-vdW relaxation in a fixed cell for the elastic constants, 4 runs (1 atom, 24×24×24 k-mesh, 1 step): 1.8 to 2.2 min each on 16 vCPUs, summing to 8.0 min.", "Together these used 2.1 vCPU-hours."]}}